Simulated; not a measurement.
{"formula": "C15H18ClNO", "space_group": "P2_1", "property": "Bader charges", "method": {"name": "r²SCAN+rVV10, with Bader's analysis of the density", "program": "our DFT code", "known_error": "In our tests on over 100 crystals, our DFT code's and VASP's mean charges of an element differed by 0.01 e in the median, and by about 0.3 e at most, in perchlorates, where our DFT code's match a calculation with all the electrons."}, "notes": ["Sites are numbered by element in the order of the structure's list, and are given only where an element's atoms differ by 0.05 e or more.", "A Bader charge is not an oxidation state: in a salt it's usually smaller, and in an alloy it also counts how the atoms share the space.", "Our own script averages the atoms' charges, and gives any maximum of the density on a bond between two like atoms of a non-metal or metalloid to those atoms.", "The remaining notes are on the crystal's structure and ground state.", "In a crystal of molecules, the gap in r²SCAN+rVV10 was typically 35 to 45% narrower than by G₀W₀ in our tests."], "values": {"mean_charges_e": {"C": 0.13, "H": 0.04, "O": -1.24, "N": -1.28, "Cl": -0.29}, "charges_of_unlike_sites_e": {"C1": -0.05, "C2": -0.05, "C3": -0.05, "C4": -0.05, "C5": 0.03, "C6": -0.03, "C7": 0.08, "C8": -0.02, "C9": -0.05, "C10": 1.53, "C11": 0.29, "C12": 0.03, "C13": 0.33, "C14": 0.03, "C15": 0.01, "H1": 0.04, "H2": 0.06, "H3": 0.06, "H4": 0.03, "H5": 0.11, "H6": 0.05, "H7": 0.08, "H8": 0.03, "H9": 0.09, "H10": 0.0, "H11": 0.05, "H12": -0.01, "H13": 0.07, "H14": 0.0, "H15": 0.04, "H16": 0.01, "H17": 0.07, "H18": 0.0}, "mean_basin_volumes_Å3": {"C": 9.5, "H": 6.5, "O": 17.4, "N": 11.0, "Cl": 30.6}}, "structure": {"cell": {"a": 8.491, "b": 8.92, "c": 9.264, "beta": 113.71}, "sites": [["C", "2a", 0.005, -0.0098, 0.3771], ["C", "2a", 0.0214, 0.1445, 0.4016], ["C", "2a", 0.1027, 0.7406, 0.6993], ["C", "2a", 0.1361, 0.4322, 0.7485], ["C", "2a", 0.1747, 0.6315, 0.3167], ["C", "2a", 0.1802, 0.7212, 0.1823], ["C", "2a", 0.2065, 0.0677, 0.1417], ["C", "2a", 0.2458, 0.6833, 0.8242], ["C", "2a", 0.2609, 0.529, 0.8482], ["C", "2a", 0.2601, 0, 0.018], ["C", "2a", 0.327, 0.7671, 0.1759], ["C", "2a", 0.3459, 0.6357, 0.4599], ["C", "2a", 0.3802, 0.7875, 0.9328], ["C", "2a", 0.493, 0.6052, 0.4095], ["C", "2a", 0.502, 0.7272, 0.2973], ["H", "2a", 0.1038, 0.9156, 0.4543], ["H", "2a", 0.0588, 0.7523, 0.0876], ["H", "2a", 0.0894, 0.861, 0.683], ["H", "2a", 0.0702, 0.6716, 0.3469], ["H", "2a", 0.0679, 0.0564, 0.1059], ["H", "2a", 0.1314, 0.1903, 0.4993], ["H", "2a", 0.1495, 0.3126, 0.7717], ["H", "2a", 0.1398, 0.5153, 0.278], ["H", "2a", 0.2713, 0.0164, 0.2568], ["H", "2a", 0.3445, 0.5554, 0.5486], ["H", "2a", 0.3707, 0.4844, 0.9467], ["H", "2a", 0.3643, 0.7467, 0.5155], ["H", "2a", 0.4059, 0.8775, 0.8658], ["H", "2a", 0.3839, 0.0995, 0.4887], ["H", "2a", 0.4143, 0.1917, 0.7606], ["H", "2a", 0.4382, 0.329, 0.6363], ["H", "2a", 0.4997, 0.7273, 0.9976], ["H", "2a", 0.4727, 0.496, 0.3502], ["O", "2a", 0.247, 0.0708, 0.8998], ["N", "2a", 0.3244, 0.8586, 0.0478], ["Cl", "2a", 0.2542, 0.2638, 0.1634]], "relaxed_in": "r²SCAN+rVV10", "starting_structure": "a measured one from the Crystallography Open Database"}, "ground_state": {"method": "r²SCAN+rVV10", "program": "our DFT code", "energy_above_hull_meV_per_atom": 185, "magnetic_order": "none"}, "notes_on_the_results": {"notes": ["The remaining notes are on the crystal's structure and ground state.", "Its volume ends 8% smaller than in the measured structure from which it began. The calculation leaves out thermal and zero-point expansion."]}, "run_times": {"this_property": ["Our DFT code, r²SCAN+rVV10 single point with Bader charges (72 atoms, 72 k-points): 78 s on 16 vCPUs (Intel Xeon)."]}}